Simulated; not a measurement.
{"formula": "BaTaF7", "space_group": "Pa-3", "property": "point defect", "of": {"defect": "Ta vacancy"}, "method": {"name": "r²SCAN supercell at one k-point, searched from several starting structures in PBEsol, corrected for its size, and set against HSE06's band edges", "program": "VASP 6.6.1, with our DFT code for the band edges and the permittivity, and pydefect 0.10.1 for the correction"}, "notes": ["The band edges are HSE06's, by our DFT code, 8.1 eV apart. Aligned by the mean electrostatic potential, HSE06's valence-band top lies 1.09 eV below r²SCAN's, and its conduction-band bottom 0.48 eV above r²SCAN's, whose gap is 6.49 eV with the supercell's settings. These values leave out spin–orbit coupling, which narrows the ground state's gap by 0.06 eV. Unless it is said below, a deep level stays put while those edges move, so its depth changes by that edge's shift.", "Only the nearest neighbours are listed, so longer bonds may be left out.", "The remaining notes are on the crystal's structure and ground state.", "The gap of a halide in r²SCAN is typically 25 to 35% too narrow, by our tests."], "caution": "Some of these results are doubtful; see the notes after them.", "values": {"stable_charges": null, "transition_levels": null, "formation_energy_with_fermi_level_at_valence_band_top_eV": null, "formation_energy_with_fermi_level_in_mid_gap_eV": null}, "structure": {"cell": {"a": 9.908}, "sites": [["Ba", "4a", 0, 0, 0], ["Ba", "4b", 0.5, 0.5, 0.5], ["Ta", "8c", 0.2234, 0.2234, 0.2234], ["F", "8c", 0.3358, 0.3358, 0.3358], ["F", "24d", 0.0529, 0.1178, 0.2561], ["F", "24d", 0.1008, 0.1348, 0.7747]], "relaxed_in": "r²SCAN", "starting_structure": "a calculated one from the Materials Project"}, "ground_state": {"method": "r²SCAN", "program": "our DFT code", "energy_above_hull_meV_per_atom": 0, "magnetic_order": "none"}, "notes_on_the_results": {"notes": ["Charges from +3 to −5 were calculated, in a supercell of 72 atoms whose images lie 9.9 Å apart. There, at one mean-value k-point, away from Γ, VASP relaxed 69 defect structures with PBEsol, and then, with r²SCAN, the best at each charge that the defect held. A relaxation stops, often at its first step in the second functional, once it is predicted to gain under 4 meV more in the first or 8 meV in the second, and that gain is counted. One that runs out of steps may have up to 50 meV left. The size correction (after Kumagai and Oba) uses a static permittivity of 10.0.", "The defect's levels aren't settled, since at a charge of +3, +1, −1 and −3 a run didn't finish or didn't settle, and at a charge of −4 the whole cell rearranged. Started from the same rearrangement, the perfect supercell gains nothing that matters in PBEsol, so the rearrangement is the defect's own, and reaches too far for this cell.", "The study goes on without counting those runs of the defect, so none of the numbers below is settled. That leaves no calculated state at a charge of +3 and −4, though one there may be stable. It may lie far lower, so any formation energy below may be far too high, and any charge beyond those that were calculated is a guess. As the Fermi level rises through the gap, the defect's charge goes from +2 to +1, then 0, then −1, then −2, then −3, then −5. (+2/+1) lies 1.62 eV above the valence-band top and 6.44 eV below the conduction-band bottom. (+1/0) lies 1.92 eV above the valence-band top and 6.14 eV below the conduction-band bottom. (0/−1) lies 1.96 eV above the valence-band top and 6.11 eV below the conduction-band bottom. (−1/−2) lies 2.96 eV above the valence-band top and 5.10 eV below the conduction-band bottom. (−2/−3) lies 3.35 eV above the valence-band top and 4.71 eV below the conduction-band bottom. (−3/−5) isn't settled: at a charge of −4, a state that holds its hole may be missing. Whatever that state's energy, the charges −3 and −5 cross 4.91 eV above the valence-band top and 3.16 eV below the conduction-band bottom. The charge of −3 may not be stable at all, since the state at a charge of −4 may lie lower.", "At a charge of −5, one F atom nearby moves 1.1 Å away from the site, and then has 1 Ta at 2.10 Å, 4 F at 2.40 to 2.44 Å and 2 Ba at 2.75 Å, while 2 other F atoms move 1.1 Å away from the site. At a charge of −3, one F atom nearby moves 1.7 Å, into the empty site, and then has 2 F at 1.69 to 1.73 Å, while 3 other F atoms move 1.1 Å away from the site. At a charge of −2, with one unpaired electron and 95% of the atoms' spin on two F, one F atom nearby moves 1.7 Å, into the empty site, and then has 2 F at 1.71 Å, while 3 other F atoms move 1.1 to 1.2 Å away from the site. At a charge of −1, one F atom nearby moves 2.7 Å, and then has 1 F at 1.72 Å, and 4 atoms have between them formed 2 F–F bonds of 1.43 to 1.66 Å. At a charge of 0, with one unpaired electron and 64% of the atoms' spin on four F, one F atom nearby moves 2.6 Å, and then has 1 F at 1.73 Å, and 4 atoms have between them formed 2 F–F bonds of 1.43 to 1.64 Å.", "Formation energy, not settled: 3.09 eV with the Fermi level in mid-gap (3.37 eV at the valence-band top and −15.32 eV at the conduction-band bottom), under the conditions of growth that favour the defect most, with a chemical potential, counted from the element at 0 K, of −16.66 eV for Ta, in equilibrium with F₂ gas at 1000 K and 1 bar and solid BaF₂ from the Materials Project. Under the conditions that favour it least, it costs 16.66 eV more. Where the energy is below zero, the defect would form until it had moved the Fermi level.", "At a charge of −2 the defect can capture an electron from the conduction-band bottom, which frees 4.71 eV. Its luminescence isn't settled, since its levels aren't, so these numbers are only for information. The atoms then rearrange, by 10.4 amu^½ Å in mass-weighted distance, and give 2.69 eV to phonons, so the emission peaks at 2.02 eV. Of that relaxation, 0.75 eV is the correction for the cell's size, mostly for the ions' polarisation beyond it. The motion and its forces are only those within the cell. An atom moves by 1.5 Å or more, so that distance is too long if a like site lies nearer. By the forces that set off that motion, the phonons' mean energy is 41 meV, and so the Huang–Rhys factor is 65. That makes the band 0.79 eV wide at half its height in the cold, and 0.96 eV at 300 K. The two states' parabolas cross 0.38 eV up, which is the classical barrier to capture without light. Any error in HSE06's gap passes into these energies.", "At a charge of +3, +2, +1, −1, −2, −3, −4 and −5 at least one starting structure didn't settle, or rearranged the whole cell, and is left out. At a charge of −3 or above, the vacancy's holes can bond the anions around it in many ways. So further starting structures brought those anions together, or moved one towards the empty site. The most promising new structures, if any, were also relaxed in r²SCAN, and count where it finds them clearly lower. A still lower one isn't ruled out. At a charge of −5 the correction for the cell's size is 5.8 eV. It takes the charge as a point, and hasn't been tested here at so high a charge, so what rests on that state is less sure than usual. Not every starting structure settled in the search for a distortion that traps a hole at a charge of −5, so a lower state at a charge of −4 may have been missed.", "These further numbers aren't settled. A state at a charge of −4 isn't counted, since the whole cell rearranged. If it is counted, then by r²SCAN's own states, at +2, +1, 0, −1, −2, −3, −4 and −5, (−3/−4) lies 3.61 eV below the conduction-band bottom, and (−4/−5) lies 2.70 eV below the conduction-band bottom. At a charge of −4 the search for a trapped hole found one that is bound by 6.33 eV, but without the hole that structure relaxes in PBEsol to 0.21 eV below the counted one at −5. The distortion that traps the hole costs 1.73 eV, so that its light would peak at 0.00 eV.", "The remaining notes are on the crystal's structure and ground state.", "Learned potentials relaxed some other structures of this formula and put them higher, and DFT didn't calculate them, so one may still be lower."], "on_the_method": {"known_error": "This sort of defect wasn't checked systematically, but donors' levels deeper than 0.1 eV were 0.4 eV from measured ones on average, and anion vacancies' 0.6 eV; formation energies were 0.5 eV off for Schottky and Frenkel pairs, nearly all in halides, and a like calculation of neutral oxygen vacancies was 0.8 eV off."}}, "run_times": {"this_property": ["Our DFT code, r²SCAN single point (72 atoms, 3×3×3 k-mesh): 11 s on 16 vCPUs (AMD EPYC).", "Our DFT code, HSE06 single point with band energies (72 atoms, 2×2×2 k-mesh, bands at 2 k-points): 5.7 min on 32 vCPUs (AMD EPYC).", "Our DFT code, r²SCAN single point with band energies (72 atoms, 3×3×3 k-mesh, bands at 4 k-points): 15 s on 16 vCPUs (AMD EPYC).", "Our DFT code, r²SCAN DFPT Γ-point phonons, permittivity and Born charges with their ground state (72 atoms, 3×3×3 k-mesh, further k-points of its own for the field's response): 5.8 min on 16 vCPUs (AMD EPYC).", "pydefect, finite-size charge corrections, 69 runs: 2 to 4 s each on 4 vCPUs, summing to 2.6 min.", "Its runs, timed or not, include those on the perfect crystal, and any on an element, but not those behind its hull of competing phases."]}}